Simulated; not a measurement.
{"fragment": "CH3CHCH", "formula": "C3H5", "face": "Ir(111)", "about": "Part of a network of reactions for the thermal atomic layer deposition of Ir on itself. The slab was cut from the crystal at rev-vdW-DF2's lattice (a = 3.859 Å), and is 11.1 Å thick, with its lowest 67% of atoms held. In rev-vdW-DF2's tests of this slab with Cl, CO and an adatom, a finer k-mesh than the energies' moved an energy of adsorption by up to 0.02 eV (1.0%), a wider cell (where the site was the same) by 0.05 eV (2.3%), and more held layers by 0.06 eV (2.9%), where the percentages are of those energies' mean size.", "method": "Plane-wave PAW DFT. rev-vdW-DF2 made the structures and vibrations, from starts that learned potentials proposed, and r²SCAN+rVV10, optB88-vdW and RPBE are single points on those structures. optB88-vdW is close kin to rev-vdW-DF2, so their agreement shows little, and RPBE has no dispersion, so it binds large fragments too weakly. A star marks what is adsorbed. Each fragment is alone in its cell on a clean face, where a film that grows is crowded and rough. Energies are electronic, with no zero-point energy unless they say so. The slab is Ir96, with its lowest 64 atoms held, in a cell of 1.03 nm² by 27.5 Å, with a dipole correction. Its k-mesh is 2×2 shifted for structures and 3×3 shifted for energies, which are extrapolated from a Gaussian smearing of 0.2 eV. Each energy had a search for lower electronic states. rev-vdW-DF2's also tested for a magnet, and the other methods have spin only where it found one. Free molecules and solids were relaxed in rev-vdW-DF2 too, in cells and meshes of their own, and each method has one cutoff for them and the slab. Atoms count as bonded within 1.22 times the sum of their covalent radii plus 0.1 Å, and hollows of different stacking aren't told apart. Wavenumbers are with the slab held still, so by the reduced mass the stretch of a bond to one of its atoms is too low, by up to about half where that atom is much the lighter.", "search": "The learned potential PET-MAD relaxed 112 starts, which were made by docking it at random sites. It then tried 64 changes to the lowest. Another learned potential relaxed 144 more starts. DFT relaxed 5 of the proposed structures.", "known_errors": ["Against 9 binding energies of H, O and small molecules on Ru, Rh and Ir, derived from measurements, the mean absolute error was 0.33 eV (29% of the mean size) in rev-vdW-DF2, 0.49 (43%) in r²SCAN+rVV10, 0.33 (29%) in optB88-vdW and 0.29 (25%) in RPBE. In rev-vdW-DF2, all of them were too strong. RPBE's error is mostly that of NH₃ and two alkanes, which it binds too weakly or not at all. In rev-vdW-DF2, 7 differences between them of over 0.2 eV (0.61 on average) were 25% off, and 100% had the right sign. So rev-vdW-DF2 missed our pass mark (0.2 eV and 25%, with differences under 50% off and 85% right in sign). Trends between faces are barely tested. No measured case had a halogen, a precursor or a large ligand, or was on Mo or a compound.", "A random 75 early fragments were searched again, about three times as hard and from another seed. In rev-vdW-DF2 that found a state over 0.1 eV lower (3% of a mean formation energy) in 6 of them, by at most 0.8 eV. The larger ones among them had had about 50 to 65 starts on PET-MAD, where later ones have 112."], "first_starts_that_became_something_else_on_PET-MAD": {"CH3CHC* + H*": 2}, "formation_energy_eV": {"reaction": "3 CH4(g) → CH3CHCH* + 3.5 H2(g)", "rev-vdW-DF2": 1.74, "r²SCAN+rVV10": 1.89, "optB88-vdW": 1.79, "RPBE": 2.92, "range": "1.18 eV, 57% of their mean size (0.15 eV without RPBE)", "signs": "agree"}, "in_rev-vdW-DF2": {"bonded": "C to 2 Ir; C to 1 Ir", "bonds_to_the_slab_Å": {"C1–Ir(s)": [2.08, 2.1], "C3–Ir(s)": [2.13]}, "own_bonds_Å": {"C1–H2": 1.1, "C1–C3": 1.48, "C3–H4": 1.1, "C3–C5": 1.52, "C5–H6": 1.1, "C5–H7": 1.1, "C5–H8": 1.11}, "bader_charge_e": -0.18, "bader_charges_e": {"C1": -0.25, "H2": 0.06, "C3": -0.07, "H4": 0.03, "C5": 0.02, "H6": 0.0, "H7": 0.01, "H8": 0.01}, "work_function_eV": {"clean": 5.75, "with_it": 5.21}, "d_band_centre_of_the_bonded_atoms_when_clean_eV": -2.13, "largest_move_of_a_slab_atom_Å": 0.11, "wavenumbers_cm-1": "115 153 226 247 288 431 479 584 672 877 887 967 1023 1086 1112 1261 1339 1410 1414 2889 2914 2924 2943 3007", "poses_and_their_eV_above_it_on_the_structures_mesh": [["C to 2 Ir; C to 1 Ir", 0.0], ["C to 3 Ir; H to 1 Ir; C to 1 Ir", 0.02], ["C to 3 Ir; H to 1 Ir; C to 1 Ir", 0.05], ["C to 3 Ir; H to 1 Ir; C to 1 Ir", 0.08]], "structure_Å": "C1 0.00 0.00 1.66; H2 -0.68 0.43 2.42; C3 1.22 -0.72 2.09; H4 0.99 -1.71 2.51; C5 2.19 0.02 3.00; H6 2.48 1.00 2.59; H7 3.10 -0.57 3.17; H8 1.71 0.20 3.98; Ir(s) 0.43 1.34 0.10; Ir(s) -0.94 -1.02 0.10; Ir(s) 1.87 -1.06 0.09"}, "doubts": ["Some of these results are doubtful; see the notes after them."], "notes_on_the_results": {"doubts": ["In DFT 1 of its 5 starts didn't stay whole, and the lowest of those became CH3CHC* + H*, so this minimum may be a high and short-lived one, whose energy is no guide to how strongly the face binds it."]}, "run_times": ["a search for a fragment's poses with the learned potential PET-MAD (104 atoms): 522 s on 16 vCPUs (AMD EPYC).", "relaxations with a learned potential, and not DFT (104 atoms): 24 s on one shared H100.", "rev-vdW-DF2 relaxation of a slab, 6 runs (96 to 104 atoms): 58 to 311 s each on 16 vCPUs (AMD EPYC).", "rev-vdW-DF2 single point on a slab, with a search for lower electronic states, 4 runs (96 to 104 atoms): 30 to 692 s each on 16 vCPUs (AMD EPYC).", "r²SCAN+rVV10 single point on a slab, with a search for lower electronic states, 2 runs (96 to 104 atoms): 206 to 382 s each on 16 vCPUs (AMD EPYC).", "optB88-vdW single point on a slab, with a search for lower electronic states, 2 runs (96 to 104 atoms): 52 to 112 s each on 16 vCPUs (AMD EPYC).", "RPBE single point on a slab, with a search for lower electronic states, 2 runs (96 to 104 atoms): 39 to 104 s each on 16 vCPUs (AMD EPYC).", "rev-vdW-DF2 force constants of an adsorbate by finite differences in the DFT code, 2 runs (104 atoms): 652 to 1,087 s each on 16 vCPUs (AMD EPYC)."]}